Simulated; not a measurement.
{"formula": "CaCe2PN5", "space_group": "I4/mcm", "property": "refractive index and optical absorption", "method": {"name": "r²SCAN by independent particles, moved to HSE06's gap, without excitons, local fields, phonons or spin–orbit coupling", "program": "dft", "known_error": "In our tests on 54 crystals with direct gaps over 1.2 eV, it missed the refractive index measured below the gap by 3% on average, while Abbe numbers were about a quarter too high, and absorption near the edge was often only half the measured."}, "notes": ["The onsets share the error of HSE06's gap. In our three tests on gaps that end in an empty f level, HSE06 without spin–orbit coupling lay 0 to 1.1 eV above the measured optical gap.", "Coordinates of k are in the reciprocal axes of the conventional cell."], "structure": {"cell": {"a": 6.657, "c": 10.567}, "sites": [["Ca", "4a", 0, 0, 0.25], ["Ce", "8h", 0.1864, 0.6864, 0], ["P", "4b", 0, 0.5, 0.25], ["N", "4c", 0, 0, 0], ["N", "16l", 0.1342, 0.6342, 0.3501]], "relaxed_in": "r²SCAN", "starting_structure": "a calculated one from the Alexandria database"}, "values": {"refractive_index_at_long_wavelengths": 3.04, "electronic_permittivity": 9.22, "refractive_index_at_589_nm": 3.89, "refractive_index_at_589_nm_by_polarisation": {"across c": 4.07, "along c": 3.5}, "birefringence_at_long_wavelengths": 0.227, "birefringence_at_589_nm": 0.564, "abbe_number": null, "onset_of_direct_absorption_at_1_per_μm_eV": 1.86, "onset_above_band_gap_eV": 0.38, "onset_of_direct_absorption_at_10_per_μm_eV": 2.02, "direct_absorption_at_589_nm_per_μm": 15, "efficiency_of_an_ideal_solar_cell_0.5_μm_thick_by_direct_absorption_percent": 19.9}, "ground_state": {"method": "r²SCAN", "program": "dft", "energy_above_hull_meV_per_atom": 25, "magnetic_order": "none"}, "notes_on_the_results": {"notes": ["Every transition is moved up by 0.85 eV, which makes the least direct gap 1.63 eV, as in HSE06. The band gap in HSE06 is 1.49 eV, and without phonons nothing is absorbed between the two.", "The transition across r²SCAN's least direct gap, at the zone-boundary point k = (0, 0, 1), is forbidden or nearly so: its Kane energy 2|p|²/m is under 0.01 eV. No transition at that point up to 3.0 eV higher has a mean Kane energy of 1 eV.", "The polarisations' onsets lie close together: their spread, from where one reaches 1 per μm to where all do, is 0.03 eV.", "Up to 9 eV, the mean ε₂, smoothed by 0.1 eV, has peaks of 11 at 2.6 eV and 8.8 at 3.5 eV.", "Light of 589 nm lies above the direct gap, so the index there is the real part of a complex one, which we haven't tested and which can change fast with the wavelength. The mean index doesn't rise from 656 nm to 486, where it is 3.90 and 3.69, so it has no Abbe number.", "Sunlight (AM1.5G) offers 29.5 mA/cm² above the band gap of 1.49 eV, of which a film 500 nm thick on a mirror, with no reflection at its front, absorbs 18.4 by direct transitions. With only the radiative loss of a perfect absorber with that gap, a film's efficiency would be 19.9%. That is as uncertain as the absorption near the edge.", "The shift exceeds the gap that it corrects, so the strength of the absorption near the edge is uncertain. Local fields, which are strong in a molecule or a molecular ion, would lower the index most along its bonds, and can halve the birefringence. r²SCAN misplaces the f levels of Ce, so the transitions from or to them are unreliable.", "The remaining notes are on the crystal's structure and ground state.", "At its size, the gap in r²SCAN is typically 20 to 40% too narrow, by our tests, and can be under half the real one."]}, "run_times": {"this_property": ["HSE06 single point with band energies (18 atoms, 75 k-points, bands at 4 k-points): 2.8 min on 16 vCPUs (Intel Xeon).", "r²SCAN single point with independent-particle optics (18 atoms, 144 k-points, 36-point k-mesh for the optics, 174 bands, k·p interpolation between the k-points): 3.4 min on 4 vCPUs (Intel Xeon).", "r²SCAN single point with independent-particle optics (18 atoms, 144 k-points, 1 k-point for the optics, 82 empty bands): 41 s on 4 vCPUs (Intel Xeon).", "Together these used 62 vCPU-minutes."]}}